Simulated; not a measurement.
{"formula": "La3Ni2Ga3", "space_group": "P-62m", "property": "optical response and colour of a metal", "method": {"name": "r²SCAN", "program": "dft", "known_error": "In our tests on 21 metals, its reflectance near 633 nm missed the measured one by 4 percentage points in the median, but by 19 to 28 in copper, TiN and AuAl₂, and in an earlier test by 38 in VN."}, "notes": ["The spectrum is that of independent particles, without local fields or spin–orbit coupling. The free electrons' damping isn't calculated, but taken as 0.1 eV. The transitions between bands are smeared by 0.1 eV, and their lifetimes, which would smooth peaks and dips, are left out.", "A reflectance is a flat surface's at normal incidence, and the colour is that of its mirror reflection in daylight. They and ε are means over polarisations. The film is free-standing and has that mean ε, and the sunlight is AM1.5G. The sphere is far smaller than the wavelength, and a value for a range is a mean over photon energy. The dip is the lowest clear local minimum from 390 to 750 nm, and its place is only rough.", "r²SCAN misplaces the f levels of La, so the transitions from or to them are unreliable.", "The lowest plasmon is taken as the first energy at which ε₁ rises through zero with an ε₂ under 2, or under 5 if that zero is sharp. The strongest peak of energy loss can lie far higher. Over 8 eV ε₁ often grazes zero, so the plasmon can be many eV wide, and another zero could have counted. Its energy hasn't been tested against measurement."], "structure": {"cell": {"a": 7.141, "c": 4.042}, "sites": [["La", "3f", 0.4032, 0, 0], ["Ni", "2d", "1/3", "2/3", 0.5], ["Ga", "3g", 0.7594, 0, 0.5]], "relaxed_in": "r²SCAN", "starting_structure": "a guess, made by putting other elements into a known structure and scaling its cell"}, "values": {"unscreened_plasma_energy_of_free_electrons_eV": 3.58, "least_unscreened_plasma_energy_over_polarisations_eV": 2.56, "polarisation_of_plasmon_and_onset": "along c", "lowest_plasmon_eV": 12.96, "interband_onset_eV": null, "reflectance_percent": {"450 nm": 58, "550 nm": 56, "633 nm": 65, "650 nm": 66}, "permittivity_at_633_nm": {"ε1": -10, "ε2": 18}, "dip_in_reflectance": {"wavelength_nm": 510, "reflectance_percent": 52}, "interband_ε2": {"0.5 eV": 64, "0.75 eV": 52, "1 eV": 52, "1.25 eV": 42, "1.5 eV": 32, "2 eV": 17, "3 eV": 12, "5 eV": 7.2}, "plasmonic_quality_−ε1/ε2_at_633_nm": 0.56, "colour_CIELAB": {"L*": 80, "a*": 7, "b*": 1, "C*": 7}, "sunlight_absorbed_by_an_opaque_piece_percent": 36, "daylight_through_a_10_nm_film_percent": 27, "width_of_hyperbolic_range_eV": 0.0, "absorption_of_a_small_sphere_in_water_um2_per_um3": {"400 to 700 nm": 17, "700 to 1350 nm": 4.0}, "mean_interband_ε2_from_800_to_2500_nm": 49}, "ground_state": {"method": "r²SCAN", "program": "dft", "energy_above_hull_meV_per_atom": 182, "magnetic_order": "none"}, "notes_on_the_results": {"notes": ["The free electrons' plasma energy is 3.58 eV (2.6 across c and 5.0 along c). The plasmon is given for light polarised along c, where the crystal conducts best. That polarisation's ε₁ first rises through zero at 2.50 eV, but with an ε₂ of 14 that is too damped to count as a plasmon. The lowest zero that is sharp, or has little loss, is the plasmon at 12.96 eV.", "Up to 8 eV, the mean ε₂ of the transitions between bands has a local peak of 9.8 at 4.8 eV. For light polarised along c, the ε₂ of the transitions between bands is already over 1 at 0.3 eV, the lowest energy that is looked at, so no onset is given. A clear window, in which it stays under 1 just above the plasmon, is looked for only where the plasmon lies under 5 eV.", "At 633 nm, depending on the polarisation, it reflects 66% across c and 63% along c, a contrast of 3 points.", "Between 0.5 and 5 eV, a small sphere of it in water absorbs with its most prominent peak at 3.92 eV, where its cross-section for each volume is 54 μm² per μm³ and ε is −3.0 + 7.0i for the polarisation that absorbs most. By 5 eV that cross-section has risen further, to 69. The sphere's plasmon needs ε₁ near −3.5 and a small ε₂.", "From 0.39 eV to 1.10 eV, ε₁ is negative for one polarisation and positive for another, and that is the widest of several such stretches. But to count as hyperbolic it has to be larger in size than ε₂ in both, and no such range is 0.05 eV wide. Within that stretch it comes nearest at 0.52 eV, where ε is 21 + 84i across c and −70 + 50i along c.", "The remaining notes are on the crystal's structure and ground state.", "Another structure of this formula, one from Alexandria in space group C2/m, lies 137 meV per atom below the crystal."]}, "run_times": {"this_property": ["r²SCAN single point with independent-particle optics (8 atoms, 396 k-points, 153 bands, k·p interpolation between the k-points): 2.2 min on 4 vCPUs (Intel Xeon)."]}}